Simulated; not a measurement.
{"formula": "Li2Nb4O11", "space_group": "C2/c", "property": "electronic permittivity and Born charges", "method": {"name": "HSE06 perturbation theory, with the ions held, on the structure from r²SCAN", "program": "dft", "known_error": "In our tests of HSE06 on 19 crystals without moments, the electronic permittivity was typically 2% from the measured one, and at worst 35% too low."}, "notes": ["The indices and the reflectance, at normal incidence, hold well below the gap and above the vibrations, and the polarisability is by Clausius and Mossotti's relation. A single permittivity is a mean over directions, and the single index and the reflectance follow from the mean electronic permittivity. The principal indices are listed lowest first, and the birefringence is their spread.", "Tensors have x along a and y in the plane of a and b, and a Born tensor is that of the atom at its site's listed position, with a row for each direction of the field. An element's sites are numbered in the structure's order.", "The remaining notes are on the crystal's structure and ground state.", "In a wide-gap oxide of Ti, V, Nb, Ta, Mo or W, the gap in r²SCAN is typically 0 to 15% below the measured edge of absorption, by our tests."], "caution": "Some of these results are doubtful; see the notes after them.", "structure": {"cell": {"a": 10.968, "b": 6.156, "c": 12.712, "beta": 106.84}, "sites": [["Li", "8f", 0.1075, 0.2563, 0.5588], ["Nb", "4c", 0.25, 0.25, 0], ["Nb", "4e", 0, 0.617, 0.25], ["Nb", "8f", 0.1755, 0.0749, 0.2486], ["O", "4e", 0, 0.9913, 0.25], ["O", "8f", 0.077, 0.3374, 0.9079], ["O", "8f", 0.1152, 0.3656, 0.2474], ["O", "8f", 0.1576, 0.2532, 0.7206], ["O", "8f", 0.1693, 0.0731, 0.0935], ["O", "8f", 0.2465, 0.0093, 0.4058]], "relaxed_in": "r²SCAN", "starting_structure": "a calculated one from the Materials Project"}, "values": {"electronic_permittivity": 4.98, "refractive_index": 2.23, "principal_refractive_indices": [2.188, 2.227, 2.277], "birefringence": 0.089, "reflectance_below_the_gap": 0.145, "electronic_polarisability_Å3_per_formula_unit": 27.9, "electronic_permittivity_tensor": [[4.79, 0, 0], [0, 4.96, 0], [0, 0, 5.18]], "born_charges_e": [{"site": "Li", "mean": 1.16, "tensor": [[1.18, -0.01, -0.02], [0.04, 1.2, 0.01], [-0.02, -0.02, 1.11]]}, {"site": "Nb1", "mean": 8.3, "tensor": [[7.03, 0.5, 0], [-0.46, 6.94, 0.04], [0.18, -0.1, 10.94]]}, {"site": "Nb2", "mean": 7.46, "tensor": [[7.51, 0, 2.12], [0, 7.44, 0], [0.57, 0, 7.42]]}, {"site": "Nb3", "mean": 7.3, "tensor": [[7.1, 0.3, -1.03], [0.13, 7.88, -1.77], [-0.39, -0.48, 6.94]]}, {"site": "O1", "mean": -2.92, "tensor": [[-5.29, 0, 0.08], [0, -2.48, 0], [-0.04, 0, -0.99]]}, {"site": "O2", "mean": -3.07, "tensor": [[-2.85, 0.55, -1.89], [0.55, -1.44, 0.84], [-1.85, 0.97, -4.93]]}, {"site": "O3", "mean": -3.01, "tensor": [[-2.81, 1.79, -0.04], [1.68, -5.3, 0.05], [0.03, -0.04, -0.93]]}, {"site": "O4", "mean": -2.83, "tensor": [[-3.7, -0.2, 0], [0.12, -3.43, -0.02], [0.02, 0, -1.36]]}, {"site": "O5", "mean": -2.98, "tensor": [[-2.27, -0.89, 1.77], [-0.88, -1.94, 1.07], [1.86, 1.0, -4.73]]}, {"site": "O6", "mean": -2.99, "tensor": [[-1.28, -0.34, 0.11], [-0.32, -2.91, 2.06], [-0.02, 2.08, -4.78]]}]}, "ground_state": {"method": "r²SCAN", "program": "dft", "energy_above_hull_meV_per_atom": 47, "magnetic_order": "none"}, "notes_on_the_results": {"notes": ["Those differ slightly, which adds to the error of any difference between the runs, and can by itself fail a check.", "The field's k-mesh was a little too coarse. So HSE06's response is corrected by two thirds of the change that r²SCAN shows from that mesh to a converged one, since HSE06's electronic permittivity changed by about that share in our tests. Uncorrected, the mean electronic permittivity is 4.90.", "The structure's stability wasn't tested in HSE06. In r²SCAN a vibration at Γ is imaginary, at 104i cm⁻¹."]}, "run_times": {"this_property": ["HSE06 single point (34 atoms, 9 k-points): 27 s on 16 vCPUs (Intel Xeon).", "HSE06 DFPT permittivity and Born charges with their ground state (34 atoms, 9 k-points): 17 min on 16 vCPUs (Intel Xeon).", "r²SCAN DFPT permittivity and Born charges with their ground state (34 atoms, 9 k-points): 1.8 min on 16 vCPUs (Intel Xeon).", "r²SCAN DFPT permittivity and Born charges with their ground state (34 atoms, 30 k-points, further k-points of its own for the field's response): 28 s on 16 vCPUs (AMD EPYC).", "Together these used 5.2 vCPU-hours."]}}